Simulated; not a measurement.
{"step": "SiCl3* → SiCl2* + Cl*", "covered_by": "Si*, 14 in the cell, or 14.4 a nm²", "face": "CsCl-type RuSi(110)", "about": "Part of a network of reactions for the thermal atomic layer deposition of RuSi on itself. The slab was cut from the crystal at rev-vdW-DF2's lattice (a = 2.931 Å), and is 6.3 Å thick, with its lowest 50% of atoms held and Ru and Si outermost. In rev-vdW-DF2 it had the lowest surface energy of 8 endings of 5 low-index faces that aren't polar, each in its smallest cell, at chemical potentials midway between those of the film's equilibria with its two neighbouring solids. In rev-vdW-DF2's tests of this slab with Cl, CO and an adatom, a finer k-mesh than the energies' moved an energy of adsorption by up to 0.03 eV (1.5%), a wider cell (where the site was the same) by 0.02 eV (1.1%), and more held layers by 0.04 eV (2.2%), where the percentages are of those energies' mean size. The film is taken to be this form of the crystal, though it may grow in another, or be amorphous.", "method": "Plane-wave PAW DFT in our DFT code. rev-vdW-DF2 made the structures and vibrations, from starts that learned potentials proposed, and r²SCAN+rVV10, optB88-vdW and RPBE are single points on those structures. optB88-vdW is close kin to rev-vdW-DF2, so their agreement shows little. RPBE has no dispersion, so it binds large fragments too weakly, to the slab and to each other. A star marks what is adsorbed. Energies are electronic, with no zero-point energy unless they say so. PET-MAD ran with D3 dispersion. The slab is Ru32Si32, with its lowest 32 atoms held, in a cell of 0.97 nm² by 25 Å, with a dipole correction. Its k-mesh is 2×2 shifted for structures and 3×3 for energies, which are extrapolated from a Gaussian smearing of 0.2 eV. Each energy had a search for lower electronic states. rev-vdW-DF2's also tested for a magnet, and the other methods have spin only where it found one. In a bond or a structure the slab's atoms are marked (s) and the layer's (l), and z is from the slab's highest atom under the layer alone. Atoms count as bonded within 1.22 times the sum of their covalent radii plus 0.1 Å, and hollows of different stacking aren't told apart. Wavenumbers are with the slab held still, so by the reduced mass the stretch of a bond to one of its atoms is too low, by up to about half where that atom is much the lighter. The layer is held still too, so the stretch of a heavy atom's bond to one of its light atoms can be several times too low. The layer serves as the surface. Its atoms stay near their places in the lowest arrangement found in which all touch the slab, and none of the slab's moves by over about 1.8 Å. Each energy is taken against that layer alone. Whatever the equation names is added to the whole layer. Whether such a layer would form, or last at a process's temperature, isn't tested here. Each reactant and product is at its lowest found, in a cell of its own with the whole layer.", "the_layer_alone_in_rev-vdW-DF2": {"copies_by_their_bonds": {"Si to 1 Ru and 1 Si": 10, "Si to 2 Ru and 1 Si": 4}, "contacts_of_bonding_length_between_copies": {"Si–Si": 22}}, "search": "The learned potential PET-MAD began 18 scans and 40 guesses with the bonds half made, and refined the lowest. DFT tried 2 of its lowest paths, and a lower one may exist. Moves between sites are taken to be faster than the step.", "known_errors": ["Against 15 barriers of small molecules on Ru, Rh, Ir and NiAl, derived from measurements (three are those of functionals that match molecular beams, one of them RPBE), the mean absolute error was 0.41 eV (46% of the mean size) in rev-vdW-DF2, 0.50 (55%) in r²SCAN+rVV10, 0.35 (39%) in optB88-vdW and 0.16 (18%) in RPBE. On average rev-vdW-DF2 put the 7 from the gas 0.56 eV (77%) too low, the 5 splittings on the surface 0.29 eV (31%) too low and the 3 recombinations 0.28 eV (22%) too high. In rev-vdW-DF2, 29 differences between them of over 0.2 eV (0.87 on average) were 58% off, and 86% had the right sign. So rev-vdW-DF2 missed our pass mark (0.2 eV and 25%, with differences under 50% off and 85% right in sign). RPBE met it. Trends between faces are barely tested. No measured case had a halogen, a precursor or a large ligand, or was on Mo or a silicide.", "That check is of clean faces. Among spectators only two values were checked, water's binding among O on Ru and CO's barrier to burning among O on Rh (with 0.44 of a layer, against the measured 0.5), and the mean absolute error was 0.18 eV (20% of the mean size) in rev-vdW-DF2, 0.33 (37%) in r²SCAN+rVV10, 0.18 (21%) in optB88-vdW and 0.27 (30%) in RPBE. These are too few for a pass.", "A lower arrangement may exist. A fragment that is no step's reactant has seldom had such a start.", "Of 161 random states and tops on covered faces, a search twice as long from another seed found one lower by over 0.1 eV for 29 (18%), by 1.12 eV at most, and only a higher one for 25. It found one for 1 of the 2 that had none.", "In 14 random cases with no spin in the narrower cells, VASP's r²SCAN+rVV10 gave the saddles' heights over their two ends within 0.008 eV of this program's on average (1.0% of their mean size), and 0.04 eV at worst."], "outcome": "The top is a saddle that was converged on DFT's forces, with a negative curvature along its mode. DFT relaxations from its two sides gave the structures before and after it. Those could stop at 0.05 eV/Å, so either may be a shelf and no true minimum.", "top_above_the_reactants_eV": {"covered": {"rev-vdW-DF2": 0.59, "r²SCAN+rVV10": 0.66, "optB88-vdW": 0.67, "RPBE": 0.84, "range": "0.25 eV, 36% of their mean size (0.08 eV without RPBE)"}, "clean": {"rev-vdW-DF2": 0.8, "r²SCAN+rVV10": 0.9, "optB88-vdW": 0.8, "RPBE": 0.81}}, "top_above_the_products_eV": {"covered": {"rev-vdW-DF2": 0.63, "r²SCAN+rVV10": 0.7, "optB88-vdW": 0.74, "RPBE": 0.74, "range": "0.11 eV, 16% of their mean size (0.11 eV without RPBE)"}, "clean": {"rev-vdW-DF2": 0.42, "r²SCAN+rVV10": 0.43, "optB88-vdW": 0.36, "RPBE": 0.38}}, "reaction_energy_eV": {"covered": {"rev-vdW-DF2": -0.04, "r²SCAN+rVV10": -0.04, "optB88-vdW": -0.06, "RPBE": 0.11, "range": "0.17 eV, of values near zero (0.02 eV without RPBE)", "signs": "differ, but only by RPBE's"}, "clean": {"rev-vdW-DF2": 0.38, "r²SCAN+rVV10": 0.47, "optB88-vdW": 0.44, "RPBE": 0.43}}, "rise_of_the_top_from_the_clean_face_eV": {"rev-vdW-DF2": 0.56, "r²SCAN+rVV10": 0.68, "optB88-vdW": 0.46, "RPBE": 0.5, "range": "0.22 eV, 40% of their mean size (0.22 eV without RPBE)", "signs": "agree"}, "rates": {"about": "By transition-state theory, at kT/h over the highest in free energy of the top and the two sides, with no tunnelling, diffusion or count of equivalent paths. Where two fragments meet, a constant is per site, and is to be multiplied by both coverages. The adsorbate's atoms vibrate harmonically on a rigid slab, with imaginary modes and those under 50 cm⁻¹ raised to that, which understates the entropy of what is loosely bound. They leave out the layer's own vibrations and the entropy of its arrangements.", "°C": [200, 300, 400], "forward": {"rev-vdW-DF2_zero_point_change_to_the_top_eV": -0.03, "rev-vdW-DF2_prefactor_over_the_top_at_300_°C_per_s": "1.9e+12", "log10_rate_constant_per_s": {"rev-vdW-DF2": [6.2, 7.3, 8.1], "r²SCAN+rVV10": [5.5, 6.7, 7.6], "optB88-vdW": [5.3, 6.6, 7.4], "RPBE": [3.5, 5.1, 6.2], "range": [2.7, 2.2, 1.9], "range_without_RPBE": [0.9, 0.7, 0.7]}}, "backward": {"rev-vdW-DF2_zero_point_change_to_the_top_eV": -0.02, "rev-vdW-DF2_prefactor_over_the_top_at_300_°C_per_s": "2.3e+12", "log10_rate_constant_per_s": {"rev-vdW-DF2": [5.8, 7.0, 7.8], "r²SCAN+rVV10": [5.1, 6.4, 7.3], "optB88-vdW": [4.7, 6.0, 7.0], "RPBE": [4.7, 6.1, 7.0], "range": [1.1, 1.0, 0.8], "range_without_RPBE": [1.1, 1.0, 0.8]}}}, "in_rev-vdW-DF2": {"apart": {"SiCl3*": "Si to 1 Si", "Cl*": "Cl to 1 Si", "SiCl2*": "Si to 2 Si"}, "along_the_path": {"before": {"eV_against_the_top_on_the_structures_mesh": -0.56, "parting_Si2–Cl4_Å": 2.08, "bonded": "Si to 1 Si"}, "top": {"eV_against_the_top_on_the_structures_mesh": 0.0, "parting_Si2–Cl4_Å": 2.45, "bonded": "Si to 2 Si; Cl to 1 Si"}, "after": {"eV_against_the_top_on_the_structures_mesh": -0.39, "parting_Si2–Cl4_Å": 3.77, "bonded": "Si to 2 Si; Cl to 1 Si"}}, "at_the_top": {"bonds_to_the_slab_Å": {"Si2–Si(l)": [2.42, 2.59], "Cl4–Si(l)": [2.37]}, "own_bonds_Å": {"Cl1–Si2": 2.08, "Si2–Cl3": 2.11, "Si2–Cl4": 2.45}, "bader_charge_e": -0.54, "bader_charges_e": {"Cl1": -0.73, "Si2": 1.55, "Cl3": -0.72, "Cl4": -0.65}, "work_function_eV": {"the_layer_alone": 4.31, "with_it": 5.01}, "wavenumbers_cm-1": "38i 41 61 99 106 115 158 173 199 272 454 502", "structure_Å": "Cl1 0.00 0.00 5.31; Si2 -1.79 0.11 4.25; Cl3 -3.20 0.95 5.59; Cl4 -2.66 -2.11 4.82; Si(l) -1.87 1.73 2.46; Si(l) -1.26 -1.05 2.00; Si(l) -2.66 -2.86 2.57"}}, "notes": ["On the clean face, the saddle's mode hardly changes the reacting Si–Cl distance, so it's mainly another motion, such as a turn, a slide or an approach to the slab."], "doubts": ["Some of these results are doubtful; see the notes after them."], "notes_on_the_results": {"doubts": ["Cl* moves an atom of the slab or the layer by 0.82 Å, so it doesn't simply lie on the face as that was cut.", "SiCl2* moves distant atoms of the slab or the layer by up to 0.47 Å, so its energy may include a change of the face itself."]}, "run_times": ["a search for a fragment's layers with the learned potential PET-MAD (84 atoms): 1,604 s on 16 vCPUs (AMD EPYC).", "anneals by molecular dynamics, and relaxations with a learned potential, and not DFT (78 atoms): 102 s on one shared H100.", "relaxations with a learned potential, and not DFT (78 atoms): 2 s on one shared H100.", "rev-vdW-DF2 relaxation of a slab in our DFT code, 5 runs (78 atoms): 51 to 91 s each on 16 vCPUs (AMD EPYC).", "rev-vdW-DF2 single point on a slab in our DFT code, with a search for lower electronic states, 4 runs (78 to 82 atoms): 32 to 289 s each on 16 vCPUs (AMD EPYC, Intel Xeon).", "a search for a fragment's poses with the learned potential PET-MAD (82 atoms): 347 s on 16 vCPUs (Intel Xeon).", "a search for a step's saddles with the learned potential PET-MAD (82 atoms): 742 s on 16 vCPUs (AMD EPYC).", "rev-vdW-DF2 search for a saddle and its ends in our DFT code, with the learned potential PET-MAD choosing the steps (82 atoms): 597 s on 16 vCPUs (AMD EPYC).", "r²SCAN+rVV10 single point on a slab in our DFT code, with a search for lower electronic states, 2 runs (78 to 82 atoms): 114 to 122 s each on 16 vCPUs (AMD EPYC).", "optB88-vdW single point on a slab in our DFT code, with a search for lower electronic states, 2 runs (78 to 82 atoms): 37 to 70 s each on 16 vCPUs (AMD EPYC, Intel Xeon).", "RPBE single point on a slab in our DFT code, with a search for lower electronic states, 2 runs (78 to 82 atoms): 26 to 172 s each on 16 vCPUs (AMD EPYC, Intel Xeon).", "rev-vdW-DF2 force constants of an adsorbate by finite differences in our DFT code (82 atoms): 474 s on 16 vCPUs (Intel Xeon)."]}